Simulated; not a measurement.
{"property": "core-level binding energies and their shifts (XPS)", "surface": "α-cristobalite SiO₂(101) with 4.9 single silanols per nm²", "species": "What this step leaves on the surface.", "step": "Co-reactant's ligand exchange, on α-cristobalite SiO₂(101) with 4.9 single silanols per nm²: first Hf(NEtMe)₄ binds at O–H and loses NEtMe as HNEtMe; and in this step H₂S replaces the grafted group's NEtMe with SH, releasing HNEtMe", "equation": "O–Hf(NEtMe)₃* + H₂S → O–Hf(NEtMe)₂(SH)* + HNEtMe", "notation": "A star marks what is bound to the surface. The atoms before a grafted atom count the surface's hydrogens that its ligands have taken, and it may be bonded to more. NEtMe is ethylmethylamido.", "molecules": ["Hf(NEtMe)₄, tetrakis(ethylmethylamido)hafnium (TEMAH)", "H₂S, hydrogen sulfide", "HNEtMe, ethylmethylamine"], "structure_from": "r²SCAN+rVV10 in our DFT code relaxed it, after a search with a learned potential. Nothing here shows that the step occurs, and the product may have lower forms.", "series": ["Core levels after a step on α-cristobalite SiO₂(101) with 4.9 single silanols per nm²: first M(NEtMe)₄ binds at O–H and loses NEtMe as HNEtMe; and in this step H₂S replaces the grafted group's NEtMe with SH, releasing HNEtMe, changing the central atom M", "Core levels after a step on α-cristobalite SiO₂(101) with 4.9 single silanols per nm²: first HfL₄ binds at O–H and loses L as HL; and in this step H₂S replaces the grafted group's L with SH, releasing HL, changing the ligand L", "Core levels after a step on α-cristobalite SiO₂(101) with 4.9 single silanols per nm²: first Hf(NEtMe)₄ binds at O–H and loses NEtMe as HNEtMe; and in this step HY replaces the grafted group's NEtMe with Y, releasing HNEtMe, changing the molecule HY"], "slab": "The slab was cut from the bulk crystal, with two sheets of tetrahedra. Its lowest layers are held at the bulk's places, and their cut bonds are capped with H. Its top was annealed with the learned potential PET-MAD-S 1.6, and r²SCAN+rVV10 then chose among several forms. Here its cell has 64 O, 32 Si, 32 H, Hf, 6 C, 2 N and S in all, on 1.63 nm², which makes 0.61 of the added species per nm².", "definition": "A binding energy is the energy that takes one electron out of that atom's core shell, with the other electrons relaxed and the nuclei held, as in the main line of an X-ray photoelectron spectrum (XPS). It counts from the clean face's vacuum level, with the substrate's own lines held where they are on the clean face, as spectra are aligned in practice. A measured spectrum counts from the sample's Fermi level, and so lies several eV lower, so it's the distances between the lines here, the substrate's included, that compare with one. A shift is this line less the other, so that a positive one is a higher binding energy. Its initial-state part is the change in the depth of the shell's Kohn–Sham level without a hole, and its final-state part is the rest, which is negative where the hole is better screened. Satellites, multiplets and vibrations are left out.", "method": "Plane-wave PAW DFT in VASP 6.6.1, in r²SCAN, HSE06 and PBEsol, all on that one structure, with a cutoff of 450 eV, real-space projectors, Gaussian smearing of 0.05 eV, the Γ point, and the Coulomb kernel cut off across the vacuum. The PAW files are O, Si_GW, H, Hf_sv_GW, C, N_GW and S_GW. Each energy is the difference of two self-consistent total energies, with and without the hole (ΔSCF). The hole is spherical and has no spin, and the rest of the core is frozen. The runs have no spin. The electron leaves the slab. Our own classical correction turns the thin slab, with a hole in every cell, into a thick solid with one hole. It treats the hole as a charge in a layered dielectric (after Komsa and Pasquarello, Phys. Rev. Lett. 110, 095505, 2013), whose permittivity is the slab's own answer to a field in r²SCAN. With a hole the bands' fillings are held, with few or no empty bands, so VASP's warnings of too few bands and of their order are expected. The energy is minimised until a step gains under 3 meV, or for at most 16 steps (twice, if those still gain over 30), in PBEsol from the ground state's orbitals, and then in each other functional from the last one's. That aims at the state which grows out of the ground state, though where the hole pulls an empty level down, electrons can drift into it. Charges are Bader's, from critic2, and count the hole's own. They're only a rough guide to a shift, since a hole makes its atom's basin swell, and the border between two atoms of one element moves easily. So a species' gain of Bader electrons overstates what the hole draws from the slab, most of all where its atom is bonded to the surface. A bond here is a distance within about 0.4 Å of the sum of two covalent radii.", "scale": "The calculation gives only differences, so each functional is made to match one measured line of each element, which no shift depends on: Hf 4f7/2 at 14.2 eV from the Fermi level in hafnium (as given by the X-Ray Data Booklet), with HSE06 made to match r²SCAN on HfCl4 gas instead; S 2p3/2 at 170.2 eV in H2S gas (as given by Jolly, 1980); N 1s at 405.52 eV in NH3 gas (as given by Jana and Herbert, 2023); C 1s at 290.84 eV in CH4 gas (as given by Wang and Chong, 2025); O 1s at 539.9 eV in H2O gas (as given by Ozaki et al., 2016); Si 2p3/2 at 107.1 eV in SiH4 gas (our estimate from the 107.3 eV that Ozaki et al., 2016 give for Si 2p, which we take for the doublet's centre). ", "known_errors": "Our lab check was on OH, water and small molecules on oxides, half of them on TiO₂. r²SCAN missed 14 measured shifts between two lines of one element in one sample by 0.30 eV on average, or 11% of their mean size (HSE06 by 0.31 eV and PBEsol by 0.29 eV), and by 1.1 at most, and had the right sign in 14 of the 14 of 0.2 eV or more. It missed 4 distances between lines of unlike elements by 0.34 eV on average, or 0.16% (HSE06 by 0.26 eV and PBEsol by 0.53 eV), and by 0.5 at most. That met our own marks. It had no case like this one, with such a species on this sort of substrate, so these values' errors may be larger. A transition metal's own line in a compound is less sure: r²SCAN missed 6 measured shifts of Ti, Cr, Fe and Co between gases by 0.45 eV on average, or 18% (HSE06 by 0.30 eV). The scale of Hf is set in a metallic crystal, and carries over to other materials less well. On such scales r²SCAN's binding energies of gases were off from measurements by -0.1 to +0.1 eV for Sn, -1.2 to -0.3 eV for Ti, -1.1 to -0.3 eV for Cr, +0.3 to +0.4 eV for Fe and +0.2 to +0.9 eV for Co (at most 0.3%), and no other element was tested. A distance between such a line and another element's has that error too, and shifts between like compounds should be surer. On the molecules by which we chose the PAW files, r²SCAN's shifts differed on average from those of all-electron PySCF, whose whole core relaxes, by 0.04 eV for Hf (2%; 3 molecules; 0.25 eV in the final-state part alone), 0.29 eV for S (6%; 6 molecules; 0.05 eV in the final-state part alone), 0.04 eV for N (1%; 8 molecules; 0.02 eV in the final-state part alone), 0.05 eV for C (1%; 10 molecules; 0.03 eV in the final-state part alone), 0.03 eV for O (2%; 8 molecules; 0.05 eV in the final-state part alone) and 0.18 eV for Si (7%; 6 molecules; 0.11 eV in the final-state part alone). In tests on a few insulators and semiconductors, a line moved by 0.03 eV on average and 0.16 at most with the holes twice as far apart, at the same coverage (21 holes, in PBEsol); by 0.03 eV on average and 0.10 at most with a thicker slab (9 holes, in PBEsol); by 0.01 eV on average and 0.08 at most with a finer k-mesh (15 holes, in PBEsol); by 0.03 eV on average and 0.13 at most with a cutoff of 600 eV and exact projectors (9 holes, in r²SCAN). Between our thin slabs of one compound, the distance of the substrate's own lines from each other varies by up to about 0.4 eV (0.7 in SrTiO₃). No shift of a surface species from a free molecule was checked against measurements, and such a one also has the error of the face's vacuum level. The lines are for this coverage, and include the field of the species in the other cells. In three PBEsol tests outside metals, a quarter of the coverage moved a line by 0.14 to 0.37 eV, or 14 to 27% of the species' change to the vacuum level. A line also depends on its structure: bonds 0.02 Å shorter moved one molecule's Hf 4f by 0.22 eV.", "substrate": {"about": "Its own lines are of a hole on one atom near the clean slab's middle, which is only 4 Å under its outermost atoms, moved by their initial-state shifts to the mean of that element's atoms there.", "binding_energy_eV": {"Si 2p3/2": {"r²SCAN": 108.64, "HSE06": 108.69, "PBEsol": 108.4}, "O 1s": {"r²SCAN": 537.97, "HSE06": 537.95, "PBEsol": 537.94}}, "electronic_permittivity_in_the_slab's_middle_in_r²SCAN": 2.2, "change_of_the_vacuum_level_from_the_clean_face's_in_r²SCAN_eV": -0.13}, "lines": [{"line": "Hf 4f7/2", "atom": "Hf1", "which_is": "Hf in C6H17HfN2S, bonded to 2 N and S, and to 2 O of the surface", "atoms_like_it_with_itself": 1, "bond_lengths_ang": {"N": [2.01, 2.02], "S": [2.51], "surface O": [1.98, 2.49]}, "height_over_the_clean_face's_outermost_heavy_atom_ang": 1.4, "binding_energy_eV": {"r²SCAN": 21.04, "HSE06": 21.03, "PBEsol": 20.73}, "shifts": [{"from": "free Hf(NEtMe)4's Hf bonded to 4 N", "eV": {"r²SCAN": 0.9, "HSE06": 0.91, "PBEsol": 0.87}, "initial-state_part_in_r²SCAN_eV": 1.32, "final-state_part_in_r²SCAN_eV": -0.42}], "in_r²SCAN": {"bader_charge_without_and_with_the_hole_e": [2.37, 2.37], "species'_gain_of_bader_electrons_with_the_hole": 0.21, "correction_for_the_hole's_images_already_included_eV": 2.24}}, {"line": "S 2p3/2", "atom": "S2", "which_is": "S in C6H17HfN2S, bonded to H and Hf", "atoms_like_it_with_itself": 1, "bond_lengths_ang": {"H": [1.35], "Hf": [2.51]}, "hydrogen_bonds": ["accepted from O, 2.15 Å from the H"], "height_over_the_clean_face's_outermost_heavy_atom_ang": 1.9, "binding_energy_eV": {"r²SCAN": 167.5, "HSE06": 167.54, "PBEsol": 167.53}, "shifts": [{"from": "free H2S's S bonded to 2 H", "eV": {"r²SCAN": -2.7, "HSE06": -2.66, "PBEsol": -2.67}, "initial-state_part_in_r²SCAN_eV": -0.76, "final-state_part_in_r²SCAN_eV": -1.94}], "in_r²SCAN": {"bader_charge_without_and_with_the_hole_e": [-0.55, -0.3], "species'_gain_of_bader_electrons_with_the_hole": 0.14, "correction_for_the_hole's_images_already_included_eV": 2.23}}, {"line": "N 1s", "atom": "N3", "which_is": "N in C6H17HfN2S, bonded to 2 C and Hf", "atoms_like_it_with_itself": 2, "bond_lengths_ang": {"C": [1.45, 1.46], "Hf": [2.01]}, "height_over_the_clean_face's_outermost_heavy_atom_ang": 2.6, "binding_energy_eV": {"r²SCAN": 402.76, "HSE06": 402.8, "PBEsol": 402.96}, "shifts": [{"from": "free Hf(NEtMe)4's N bonded to 2 C and Hf", "eV": {"r²SCAN": 0.01, "HSE06": -0.01, "PBEsol": 0.02}, "initial-state_part_in_r²SCAN_eV": 0.57, "final-state_part_in_r²SCAN_eV": -0.56}], "in_r²SCAN": {"bader_charge_without_and_with_the_hole_e": [-1.27, -1.19], "species'_gain_of_bader_electrons_with_the_hole": 0.12, "correction_for_the_hole's_images_already_included_eV": 2.29}}, {"line": "C 1s", "atom": "C4", "which_is": "C in C6H17HfN2S, bonded to 2 H, N and C", "atoms_like_it_with_itself": 2, "bond_lengths_ang": {"H": [1.1, 1.1], "N": [1.46], "C": [1.53]}, "height_over_the_clean_face's_outermost_heavy_atom_ang": 2.1, "binding_energy_eV": {"r²SCAN": 290.55, "HSE06": 290.59, "PBEsol": 290.56}, "shifts": [{"from": "free Hf(NEtMe)4's C bonded to 2 H, N and C", "eV": {"r²SCAN": -0.27, "HSE06": -0.27, "PBEsol": -0.27}, "initial-state_part_in_r²SCAN_eV": 0.35, "final-state_part_in_r²SCAN_eV": -0.62}], "in_r²SCAN": {"bader_charge_without_and_with_the_hole_e": [0.39, -0.73], "species'_gain_of_bader_electrons_with_the_hole": 0.07, "correction_for_the_hole's_images_already_included_eV": 2.26}}, {"line": "C 1s", "atom": "C5", "which_is": "C in C6H17HfN2S, bonded to 3 H and N", "atoms_like_it_with_itself": 2, "bond_lengths_ang": {"H": [1.09, 1.1, 1.1], "N": [1.45]}, "height_over_the_clean_face's_outermost_heavy_atom_ang": 3.9, "binding_energy_eV": {"r²SCAN": 290.6, "HSE06": 290.61, "PBEsol": 290.58}, "shifts": [{"from": "free Hf(NEtMe)4's C bonded to 3 H and N (the mean of 4 such atoms, at 290.79 eV in r²SCAN, which lie from 290.73 to 290.92)", "eV": {"r²SCAN": -0.19, "HSE06": -0.2, "PBEsol": -0.18}, "initial-state_part_in_r²SCAN_eV": 0.19, "final-state_part_in_r²SCAN_eV": -0.38}], "in_r²SCAN": {"bader_charge_without_and_with_the_hole_e": [0.44, -0.77], "species'_gain_of_bader_electrons_with_the_hole": 0.09, "range_of_the_like_atoms'_initial-state_shifts_from_this_one_eV": [0.0, 0.28], "correction_for_the_hole's_images_already_included_eV": 2.39}}, {"line": "C 1s", "atom": "C6", "which_is": "C in C6H17HfN2S, bonded to 3 H and C", "atoms_like_it_with_itself": 2, "bond_lengths_ang": {"H": [1.09, 1.09, 1.09], "C": [1.53]}, "height_over_the_clean_face's_outermost_heavy_atom_ang": 1.7, "binding_energy_eV": {"r²SCAN": 289.69, "HSE06": 289.7, "PBEsol": 289.69}, "shifts": [{"from": "free Hf(NEtMe)4's C bonded to 3 H and C", "eV": {"r²SCAN": -0.41, "HSE06": -0.42, "PBEsol": -0.41}, "initial-state_part_in_r²SCAN_eV": 0.2, "final-state_part_in_r²SCAN_eV": -0.61}], "in_r²SCAN": {"bader_charge_without_and_with_the_hole_e": [-0.03, -1.09], "species'_gain_of_bader_electrons_with_the_hole": 0.05, "range_of_the_like_atoms'_initial-state_shifts_from_this_one_eV": [0.0, 0.16], "correction_for_the_hole's_images_already_included_eV": 2.24}}, {"line": "O 1s", "atom": "O7", "which_is": "surface O bonded to H and Si, and to Hf of the species", "atoms_like_it_with_itself": 1, "bond_lengths_ang": {"H": [0.97], "Si": [1.65], "species Hf": [2.49]}, "height_over_the_clean_face's_outermost_heavy_atom_ang": 0.0, "binding_energy_eV": {"r²SCAN": 538.93, "HSE06": 538.94, "PBEsol": 538.82}, "shifts": [{"from": "the substrate's own line", "eV": {"r²SCAN": 0.96, "HSE06": 0.99, "PBEsol": 0.88}, "initial-state_part_in_r²SCAN_eV": 0.87, "final-state_part_in_r²SCAN_eV": 0.09}], "in_r²SCAN": {"bader_charge_without_and_with_the_hole_e": [-1.48, -0.92], "correction_for_the_hole's_images_already_included_eV": 2.1}}, {"line": "O 1s", "atom": "O8", "which_is": "surface O bonded to Si, and to Hf of the species", "atoms_like_it_with_itself": 1, "bond_lengths_ang": {"Si": [1.59], "species Hf": [1.98]}, "height_over_the_clean_face's_outermost_heavy_atom_ang": -0.3, "binding_energy_eV": {"r²SCAN": 536.38, "HSE06": 536.35, "PBEsol": 536.41}, "shifts": [{"from": "the substrate's own line", "eV": {"r²SCAN": -1.6, "HSE06": -1.6, "PBEsol": -1.53}, "initial-state_part_in_r²SCAN_eV": -0.9, "final-state_part_in_r²SCAN_eV": -0.7}], "in_r²SCAN": {"bader_charge_without_and_with_the_hole_e": [-1.48, -0.84], "correction_for_the_hole's_images_already_included_eV": 2.11}}], "agreement_of_the_functionals": {"shifts_whose_sign_they_agree_on": 7, "shifts_whose_sign_they_disagree_on": 0, "other_shifts_within_0.1_eV_of_zero_in_one_or_more": 1, "their_mean_span": "0.04 eV, or 5% of the shifts' mean size"}, "clean_face's_top_atoms'_binding_energies_in_r²SCAN_eV": ["O bonded to H and Si, 0.3 Å deep: 538.52", "O bonded to 2 Si, 1.3 Å deep: 538.13", "O bonded to 2 Si, 1.9 Å deep: 538.04", "O bonded to 2 Si, 2.9 Å deep: 537.98"], "structure": {"about": "In Å, with z along the outward normal. The atoms with lines are numbered, and the rest of the species and the slab's nearest atoms follow.", "cell_ang": [[12.857, 0.0, 0.0], [-2.052, 12.692, 0.0], [0.0, 0.0, 23.0]], "atoms": ["Hf1 0.00 0.00 0.00", "S2 0.62 2.37 0.54", "N3 -1.59 0.04 1.23", "C4 -2.81 0.68 0.73", "C5 -1.73 -0.50 2.56", "C6 -3.91 -0.30 0.35", "O7 2.07 0.05 -1.38", "O8 -1.01 -0.32 -1.67", "H -4.25 -0.88 1.21", "H -3.55 -0.99 -0.41", "H -4.77 0.23 -0.06", "H -2.55 1.28 -0.15", "H -3.18 1.40 1.48", "H -0.79 -0.94 2.89", "H -2.50 -1.28 2.61", "H -2.01 0.28 3.28", "C -0.46 -3.26 0.22", "C 0.74 -2.86 1.07", "N 1.07 -1.46 0.90", "C 2.31 -1.11 1.57", "H -0.68 -4.32 0.34", "H -0.24 -3.08 -0.83", "H -1.35 -2.69 0.50", "H 1.60 -3.48 0.78", "H 0.54 -3.07 2.13", "H 3.17 -1.67 1.17", "H 2.26 -1.32 2.65", "H 2.53 -0.04 1.46", "H 1.61 2.58 -0.34", "H 2.40 -0.85 -1.26", "Si -1.36 -0.86 -3.13", "Si 2.41 0.80 -2.82", "H -0.97 3.10 -0.71", "H -3.90 2.97 -1.35", "O -1.70 3.39 -1.31", "O 1.10 1.66 -3.15", "O -0.54 -2.23 -3.39", "O -0.91 0.25 -4.23", "O 2.64 -0.34 -3.94", "O 2.59 -3.30 -1.71", "O 3.69 1.77 -2.69", "O -2.92 -1.26 -3.37", "O -1.73 -4.57 -2.72", "H 3.49 -3.35 -1.38", "Si -0.66 -3.81 -3.68", "O -5.46 -1.40 -2.70", "O 0.81 -4.41 -3.38", "O -4.82 2.98 -1.66", "O -4.27 0.94 -3.28", "Si -4.38 -0.64 -3.64", "Si -0.10 1.65 -4.24"]}, "run_times": ["the ground state of a slab in VASP, in PBEsol and then r²SCAN and then HSE06, with its answer to a field (138 atoms): 1,570 s on 16 vCPUs (AMD EPYC).", "a core hole of a slab in VASP, in PBEsol and then r²SCAN and then HSE06, 8 runs (138 atoms): 871 to 1,311 s each on 16 vCPUs (AMD EPYC, Intel Xeon)."]}